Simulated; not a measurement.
{"formula": "Zr2Cu5Zn12", "space_group": "R-3m", "property": "plasma frequency and Fermi velocity", "method": {"name": "r²SCAN", "program": "The DFT code and BoltzTraP2 26.3.1", "known_error": "In our tests on 28 metals, its plasma frequencies missed the measured ones by 13% in the median and were mostly too high, most of all in the magnets Fe and FeSn, at 1.7 and 2.6 times the measured."}, "notes": ["BoltzTraP2 interpolated the bands from 663 irreducible k-points. The sums over the Fermi surface are at 300 K, without spin–orbit coupling. The plasma frequency is Drude's, unscreened. All electrons are taken to have one mean free path λ, which isn't calculated. Correlations that make electrons heavier are left out."], "values": {"plasma_frequency_eV": 3.4, "rms_fermi_velocity_1e5_m_per_s": 4.1, "resistivity_times_mean_free_path_1e-16_ohm_m2": 19.6, "lowest_plasma_frequency_eV": 3.2, "highest_plasma_frequency_eV": 3.76, "resistivity_times_mean_free_path_along_best_axis_1e-16_ohm_m2": 16.3, "resistivity_times_mean_free_path_along_worst_axis_1e-16_ohm_m2": 21.9}, "structure": {"cell": {"a": 8.561, "c": 12.624}, "sites": [["Zr", "6c", 0, 0, 0.3321], ["Cu", "6c", 0, 0, 0.1018], ["Cu", "9d", 0.5, 0, 0.5], ["Zn", "18f", 0.2943, 0, 0], ["Zn", "18h", 0.1662, 0.8338, 0.4839]], "relaxed_in": "r²SCAN", "starting_structure": "a calculated one from the Alexandria database"}, "ground_state": {"method": "r²SCAN", "program": "dft", "energy_above_hull_meV_per_atom": 13, "magnetic_order": "none"}, "notes_on_the_results": {"notes": ["The plasma frequency is 3.20 eV in the ab plane and 3.76 along c, with a root mean square of 3.40. On their own k-mesh, these sums have 0.37 states per eV and atom at the Fermi level.", "The resistivity times λ is 21.9 × 10⁻¹⁶ Ω m² in the ab plane and 16.3 along c, with a harmonic mean of 19.6."]}, "run_times": {"this_property": ["r²SCAN single point with band energies, 7 runs (19 atoms, 175 k-points): from 13 s (bands at 44 k-points) to 78 s (bands at 663 k-points) on 16 vCPUs (AMD EPYC), summing to 4.9 min.", "BoltzTraP2, band interpolation and Boltzmann transport, 4 runs (19 atoms, 5 bands): from 4 s (44 irreducible k-points) to 6 s (663 irreducible k-points) on 4 vCPUs (AMD EPYC), summing to 20 s.", "Together these used 79 vCPU-minutes."]}}